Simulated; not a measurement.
{"series": "Ions by the loss of O from SnOBrₙ, in the gas", "what_changes": "the number of Br ligands, n", "about": "These values are gathered from the members' own records, and the series may have further members that aren't given here. A pair of members is compared in the methods that have both. The methods disagree on it if two put it in opposite orders, each by more than any stated margin, and it's otherwise too close to tell if one is within that margin. Signs are counted likewise. A percentage is null where the mean size is within the margin. Agreement between methods doesn't show that they're right.", "quantities": [{"quantity": "the threshold at 0 K of dissociative attachment, with the electron on what is lost, in eV", "methods_and_checks": ["A threshold is the least energy that an electron has to bring for the parts at rest, with no barrier or resonance calculated, and a negative one means that the step gives out energy. Single points in PySCF, in a triple-zeta basis with diffuse functions (quadruple zeta for CCSD(T)), on ωB97X-D3(BJ) structures, with a shared spin–orbit shift and, unless the value is vertical, zero-point energy. A member may never have been made. Each ion has the lowest form that any start reached. Other isomers weren't searched for, and may lie lower. Thresholds of attachment aren't checked against measurements."], "members": [{"member": "e⁻ + SnO → Sn + O⁻", "note": "One determinant may give only part of the spin–orbit lowering of the free Sn, so thresholds that produce it may be too high.", "ωB97M-V": 3.77, "PBE0-D3(BJ)": 3.77, "r²SCAN-D4": 3.95, "B2GP-PLYP-D3(BJ)": 4.14, "CCSD(T)": 4.09}, {"member": "e⁻ + SnOBr → SnBr + O⁻", "ωB97M-V": 1.88, "PBE0-D3(BJ)": 1.97, "r²SCAN-D4": 2.07, "B2GP-PLYP-D3(BJ)": 1.89, "CCSD(T)": 1.94}, {"member": "e⁻ + SnOBr2 → SnBr2 + O⁻", "ωB97M-V": 0.82, "PBE0-D3(BJ)": 0.91, "r²SCAN-D4": 1.06, "B2GP-PLYP-D3(BJ)": 1.0, "CCSD(T)": 1.1}], "agreement": {"margin": 0.05, "all methods": {"on_each_member's_sign": {"agree": 3, "disagree": 0}, "on_each_pair's_order": {"agree": 3, "disagree": 0}}, "PBE0-D3(BJ) against ωB97M-V": {"on_each_member's_sign": {"agree": 3, "disagree": 0}, "on_each_pair's_order": {"agree": 3, "disagree": 0}, "mean_difference": 0.06, "mean_absolute_difference_as_percent_of_the_mean_size": 2.8, "mean_absolute_difference_in_changes_between_members_as_percent_of_their_mean_size": 3.1}, "r²SCAN-D4 against ωB97M-V": {"on_each_member's_sign": {"agree": 3, "disagree": 0}, "on_each_pair's_order": {"agree": 3, "disagree": 0}, "mean_difference": 0.203, "mean_absolute_difference_as_percent_of_the_mean_size": 9.4, "mean_absolute_difference_in_changes_between_members_as_percent_of_their_mean_size": 2.0}, "B2GP-PLYP-D3(BJ) against ωB97M-V": {"on_each_member's_sign": {"agree": 3, "disagree": 0}, "on_each_pair's_order": {"agree": 3, "disagree": 0}, "mean_difference": 0.187, "mean_absolute_difference_as_percent_of_the_mean_size": 8.7, "mean_absolute_difference_in_changes_between_members_as_percent_of_their_mean_size": 12.2}, "CCSD(T) against ωB97M-V": {"on_each_member's_sign": {"agree": 3, "disagree": 0}, "on_each_pair's_order": {"agree": 3, "disagree": 0}, "mean_difference": 0.22, "mean_absolute_difference_as_percent_of_the_mean_size": 10.2, "mean_absolute_difference_in_changes_between_members_as_percent_of_their_mean_size": 8.8}}}, {"quantity": "the threshold at 0 K of dissociative ionisation, in eV", "methods_and_checks": ["A threshold is the least energy that an electron has to bring for the parts at rest, with no barrier or resonance calculated, and a negative one means that the step gives out energy. Single points in PySCF, in a triple-zeta basis with diffuse functions (quadruple zeta for CCSD(T)), on ωB97X-D3(BJ) structures, with a shared spin–orbit shift and, unless the value is vertical, zero-point energy. A member may never have been made. Each ion has the lowest form that any start reached. Other isomers weren't searched for, and may lie lower. The check that follows covers only the members that are marked as within it. On 16 measured thresholds of dissociative ionisation (of halomethanes, three hydrides and three carbonyls), ωB97M-V is off by a mean of 0.25 eV (2.1%), which passes the limit of 3% that was set beforehand, as do its trends."], "members": [{"member": "e⁻ + SnO → Sn⁺ + O + 2 e⁻", "ωB97M-V": 12.28, "PBE0-D3(BJ)": 12.29, "r²SCAN-D4": 12.69, "B2GP-PLYP-D3(BJ)": 12.57, "CCSD(T)": 12.61}, {"member": "e⁻ + SnOBr → SnBr⁺ + O + 2 e⁻", "ωB97M-V": 10.45, "PBE0-D3(BJ)": 10.45, "r²SCAN-D4": 10.72, "B2GP-PLYP-D3(BJ)": 10.32, "CCSD(T)": 10.42}, {"member": "e⁻ + SnOBr2 → SnBr2⁺ + O + 2 e⁻", "ωB97M-V": 11.77, "PBE0-D3(BJ)": 11.66, "r²SCAN-D4": 11.91, "B2GP-PLYP-D3(BJ)": 11.86, "CCSD(T)": 12.03}], "agreement": {"margin": 0.05, "all methods": {"on_each_member's_sign": {"agree": 3, "disagree": 0}, "on_each_pair's_order": {"agree": 3, "disagree": 0}}, "PBE0-D3(BJ) against ωB97M-V": {"on_each_member's_sign": {"agree": 3, "disagree": 0}, "on_each_pair's_order": {"agree": 3, "disagree": 0}, "mean_difference": -0.0333, "mean_absolute_difference_as_percent_of_the_mean_size": 0.3, "mean_absolute_difference_in_changes_between_members_as_percent_of_their_mean_size": 6.6}, "r²SCAN-D4 against ωB97M-V": {"on_each_member's_sign": {"agree": 3, "disagree": 0}, "on_each_pair's_order": {"agree": 3, "disagree": 0}, "mean_difference": 0.273, "mean_absolute_difference_as_percent_of_the_mean_size": 2.4, "mean_absolute_difference_in_changes_between_members_as_percent_of_their_mean_size": 14.8}, "B2GP-PLYP-D3(BJ) against ωB97M-V": {"on_each_member's_sign": {"agree": 3, "disagree": 0}, "on_each_pair's_order": {"agree": 3, "disagree": 0}, "mean_difference": 0.0833, "mean_absolute_difference_as_percent_of_the_mean_size": 1.5, "mean_absolute_difference_in_changes_between_members_as_percent_of_their_mean_size": 23.0}, "CCSD(T) against ωB97M-V": {"on_each_member's_sign": {"agree": 3, "disagree": 0}, "on_each_pair's_order": {"agree": 3, "disagree": 0}, "mean_difference": 0.187, "mean_absolute_difference_as_percent_of_the_mean_size": 1.8, "mean_absolute_difference_in_changes_between_members_as_percent_of_their_mean_size": 19.7}}}, {"quantity": "the threshold at 0 K of dissociative attachment, with the electron on what remains, in eV", "methods_and_checks": ["A threshold is the least energy that an electron has to bring for the parts at rest, with no barrier or resonance calculated, and a negative one means that the step gives out energy. Single points in PySCF, in a triple-zeta basis with diffuse functions (quadruple zeta for CCSD(T)), on ωB97X-D3(BJ) structures, with a shared spin–orbit shift and, unless the value is vertical, zero-point energy. A member may never have been made. Each ion has the lowest form that any start reached. Other isomers weren't searched for, and may lie lower. Thresholds of attachment aren't checked against measurements."], "members": [{"member": "e⁻ + SnO → Sn⁻ + O", "ωB97M-V": 4.13, "PBE0-D3(BJ)": 3.89, "r²SCAN-D4": 4.08, "B2GP-PLYP-D3(BJ)": 4.39, "CCSD(T)": 4.24}, {"member": "e⁻ + SnOBr → SnBr⁻ + O", "ωB97M-V": 1.98, "PBE0-D3(BJ)": 1.9, "r²SCAN-D4": 2.06, "B2GP-PLYP-D3(BJ)": 1.91, "CCSD(T)": 1.89}, {"member": "e⁻ + SnOBr2 → SnBr2⁻ + O", "ωB97M-V": 0.55, "PBE0-D3(BJ)": 0.54, "r²SCAN-D4": 0.78, "B2GP-PLYP-D3(BJ)": 0.7, "CCSD(T)": 0.77}], "agreement": {"margin": 0.05, "all methods": {"on_each_member's_sign": {"agree": 3, "disagree": 0}, "on_each_pair's_order": {"agree": 3, "disagree": 0}}, "PBE0-D3(BJ) against ωB97M-V": {"on_each_member's_sign": {"agree": 3, "disagree": 0}, "on_each_pair's_order": {"agree": 3, "disagree": 0}, "mean_difference": -0.11, "mean_absolute_difference_as_percent_of_the_mean_size": 5.0, "mean_absolute_difference_in_changes_between_members_as_percent_of_their_mean_size": 6.4}, "r²SCAN-D4 against ωB97M-V": {"on_each_member's_sign": {"agree": 3, "disagree": 0}, "on_each_pair's_order": {"agree": 3, "disagree": 0}, "mean_difference": 0.0867, "mean_absolute_difference_as_percent_of_the_mean_size": 5.4, "mean_absolute_difference_in_changes_between_members_as_percent_of_their_mean_size": 7.8}, "B2GP-PLYP-D3(BJ) against ωB97M-V": {"on_each_member's_sign": {"agree": 3, "disagree": 0}, "on_each_pair's_order": {"agree": 3, "disagree": 0}, "mean_difference": 0.113, "mean_absolute_difference_as_percent_of_the_mean_size": 7.2, "mean_absolute_difference_in_changes_between_members_as_percent_of_their_mean_size": 9.2}, "CCSD(T) against ωB97M-V": {"on_each_member's_sign": {"agree": 3, "disagree": 0}, "on_each_pair's_order": {"agree": 3, "disagree": 0}, "mean_difference": 0.08, "mean_absolute_difference_as_percent_of_the_mean_size": 6.3, "mean_absolute_difference_in_changes_between_members_as_percent_of_their_mean_size": 8.7}}}]}